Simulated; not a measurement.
{"material": "Si₀.₈₄₃₇₅Ge₀.₁₅₆₂₅/Si₀.₉₃₇₅Sn₀.₀₆₂₅ on Si₀.₇₅Ge₀.₂₅(001)", "family": "junctions of silicon, germanium and tin", "design": {"substrate": "Si0.75Ge0.25", "face": "001", "first": "Si0.84375Ge0.15625", "second": "Si0.9375Sn0.0625"}, "junction": "Si₀.₈₄₃₇₅Ge₀.₁₅₆₂₅/Si₀.₉₃₇₅Sn₀.₀₆₂₅ on Si₀.₇₅Ge₀.₂₅(001)", "substrate": "Si0.75Ge0.25", "face": "001", "method": "VASP. Each layer is strained to the substrate's lattice and relaxed in r²SCAN+rVV10. Its band edges are HSE06's, plus the shift that spin–orbit coupling gives the valence edge in r²SCAN. A superlattice of the two, relaxed in r²SCAN, lines them up. An alloy's conduction edge is the centre of its lowest unfolded valley. Its valence edge comes from the centre of its cell's three top levels, split again by the standard three-band formula, with its parents' calculated splitting under this strain and the cell's own strength of spin–orbit coupling.", "check_against_measurements": {"summary": "Against 19 measured junctions on (001), the barrier for holes missed by 0.10 eV on average, which passed narrowly. Most were measured by only one laboratory each, 17 have pure silicon as one side, and only three differ in tin, by up to 10%. The four barriers for electrons all join silicon to alloys with at most 35% germanium, so those in germanium-rich or tin alloys are unchecked, as are junctions of germanium with its tin alloys, the (110) face and the gaps.", "properties": {"barrier for holes": {"bar": "met", "least_change_taken_as_resolved": "0.2 eV"}, "barrier for electrons": {"bar": "missed, with only four measured junctions against the six needed, though those were 0.05 eV off on average", "least_change_taken_as_resolved": "0.2 eV"}}}, "limits": "The atoms are at rest and the interfaces abrupt. Each layer is taken as coherent and uniform, whether or not it could be grown so. This method's gaps are mostly too small, by up to about 0.3 eV in cubic III–V compounds, 0.5 in cubic II–VI ones and 0.9 in ZnO, so it can close a narrow gap that is really open. Against the centre of the top levels in cells of 256 atoms, in r²SCAN without spin–orbit coupling, an alloy's valence edge was mostly within 0.04 eV, but up to 0.12 too low in alloys of very unlike anions, whose highest, partly localised level lay up to 0.18 above it. The small cell also mixes the valleys, so the conduction edge can lie 0.3 eV above the cell's lowest level, and is then uncertain by about 0.1.", "definition": "A barrier is the step in energy that a carrier meets in passing from the first layer into the second, as the mean of the superlattice's two interfaces. For electrons it is the second layer's conduction edge less the first's, and for holes the first layer's valence edge less the second's.", "barriers_eV": {"HSE06": {"electrons": 0.011, "holes": -0.029}, "HSE06 with spin–orbit coupling": {"electrons": 0.011, "holes": -0.053}}, "alignment_as_calculated": "of type II, with electrons in the first layer and holes in the second, whose edges lie 0.96 eV apart, though its smaller barrier is near enough to zero for the method's error to change the type", "first_layer": {"material": "Si0.84375Ge0.15625", "cell": "one special quasirandom structure of 32 atoms", "unstrained_a_by_Vegards_law_A": 5.466, "mean_strain_in_plane_percent": 0.37, "strain_along_growth_axis_percent": -0.44, "mean_tensile_stress_in_plane_GPa": 0.8, "mean_bond_lengths_A": {"Ge–Ge": 2.436, "Si–Ge": 2.392, "Si–Si": 2.359}, "band_gap_eV": {"HSE06": 1.028, "HSE06 with spin–orbit coupling": 1.009}, "HSE06_valleys_above_conduction_edge_eV": {"Δ": [0.08, 0.08, 0.0], "X": [0.17, 0.16, 0.11], "L": [0.91, 0.91, 0.91, 0.92], "Γ": [2.15]}, "splitting_of_top_two_valence_bands_from_its_parents_under_this_strain_eV": 0.035, "small_cells_own_highest_level_above_the_valence_edge_eV": 0.002, "structure_before_relaxing": {"cell_A": [[7.758, 0.0, 0.0], [0.0, 7.758, 0.0], [0.0, 0.0, 10.895]], "symbols": ["Si", "Si", "Si", "Si", "Si", "Si", "Si", "Si", "Si", "Si", "Si", "Ge", "Si", "Si", "Si", "Ge", "Ge", "Si", "Si", "Si", "Si", "Si", "Si", "Si", "Si", "Ge", "Si", "Si", "Si", "Si", "Si", "Ge"], "positions_A": [[0.0, 0.0, 0.681], [1.94, 0.0, 2.043], [1.94, 1.94, 3.405], [0.0, 1.94, 4.766], [0.0, 0.0, 6.128], [1.94, 0.0, 7.49], [1.94, 1.94, 8.852], [0.0, 1.94, 10.214], [0.0, 3.879, 0.681], [1.94, 3.879, 2.043], [1.94, 5.819, 3.405], [0.0, 5.819, 4.766], [0.0, 3.879, 6.128], [1.94, 3.879, 7.49], [1.94, 5.819, 8.852], [0.0, 5.819, 10.214], [3.879, 0.0, 0.681], [5.819, 0.0, 2.043], [5.819, 1.94, 3.405], [3.879, 1.94, 4.766], [3.879, 0.0, 6.128], [5.819, 0.0, 7.49], [5.819, 1.94, 8.852], [3.879, 1.94, 10.214], [3.879, 3.879, 0.681], [5.819, 3.879, 2.043], [5.819, 5.819, 3.405], [3.879, 5.819, 4.766], [3.879, 3.879, 6.128], [5.819, 3.879, 7.49], [5.819, 5.819, 8.852], [3.879, 5.819, 10.214]]}, "structure_after_relaxing": {"cell_A": [[7.758, 0.0, 0.0], [0.0, 7.758, 0.0], [0.0, 0.0, 10.884]], "symbols": ["Si", "Si", "Si", "Si", "Si", "Si", "Si", "Si", "Si", "Si", "Si", "Ge", "Si", "Si", "Si", "Ge", "Ge", "Si", "Si", "Si", "Si", "Si", "Si", "Si", "Si", "Ge", "Si", "Si", "Si", "Si", "Si", "Ge"], "positions_A": [[0.001, 0.024, 0.701], [1.919, 0.009, 2.066], [1.937, 1.942, 3.417], [0.003, 1.939, 4.774], [0.003, 0.027, 6.143], [1.943, 0.011, 7.478], [1.94, 1.94, 8.84], [0.004, 1.937, 10.201], [0.023, 3.856, 0.68], [1.942, 3.868, 2.045], [1.959, 5.816, 3.386], [0.003, 5.819, 4.773], [-0.0, 3.852, 6.137], [1.939, 3.869, 7.472], [1.935, 5.819, 8.793], [0.004, 5.822, 10.199], [3.879, 0.029, 0.696], [5.84, 0.01, 2.067], [5.822, 1.919, 3.437], [3.876, 1.936, 4.767], [3.876, 0.004, 6.122], [5.815, 0.011, 7.479], [5.819, 1.944, 8.845], [3.876, 1.96, 10.18], [3.855, 3.851, 0.674], [5.816, 3.869, 2.045], [5.799, 5.839, 3.407], [3.876, 5.823, 4.765], [3.879, 3.875, 6.116], [5.819, 3.869, 7.473], [5.823, 5.816, 8.799], [3.876, 5.797, 10.176]]}}, "second_layer": {"material": "Si0.9375Sn0.0625", "cell": "one special quasirandom structure of 32 atoms", "unstrained_a_by_Vegards_law_A": 5.5, "mean_strain_in_plane_percent": -0.25, "strain_along_growth_axis_percent": 0.14, "mean_tensile_stress_in_plane_GPa": -0.4, "mean_bond_lengths_A": {"Si–Si": 2.36, "Si–Sn": 2.522}, "band_gap_eV": {"HSE06": 1.01, "HSE06 with spin–orbit coupling": 0.967}, "HSE06_valleys_above_conduction_edge_eV": {"Δ": [0.0, 0.0, 0.0], "X": [0.14, 0.1, 0.09], "L": [0.94, 0.95, 0.95, 0.94], "Γ": [1.99]}, "splitting_of_top_two_valence_bands_from_its_parents_under_this_strain_eV": 0.021, "small_cells_own_highest_level_above_the_valence_edge_eV": 0.034, "structure_before_relaxing": {"cell_A": [[7.758, 0.0, 0.0], [0.0, 7.758, 0.0], [0.0, 0.0, 11.026]], "symbols": ["Si", "Si", "Si", "Si", "Si", "Si", "Si", "Si", "Si", "Si", "Si", "Si", "Si", "Si", "Si", "Si", "Si", "Si", "Si", "Si", "Si", "Sn", "Si", "Si", "Si", "Si", "Si", "Si", "Si", "Si", "Si", "Sn"], "positions_A": [[0.0, 0.0, 0.689], [1.94, 0.0, 2.067], [1.94, 1.94, 3.446], [0.0, 1.94, 4.824], [0.0, 0.0, 6.202], [1.94, 0.0, 7.581], [1.94, 1.94, 8.959], [0.0, 1.94, 10.337], [0.0, 3.879, 0.689], [1.94, 3.879, 2.067], [1.94, 5.819, 3.446], [0.0, 5.819, 4.824], [0.0, 3.879, 6.202], [1.94, 3.879, 7.581], [1.94, 5.819, 8.959], [0.0, 5.819, 10.337], [3.879, 0.0, 0.689], [5.819, 0.0, 2.067], [5.819, 1.94, 3.446], [3.879, 1.94, 4.824], [3.879, 0.0, 6.202], [5.819, 0.0, 7.581], [5.819, 1.94, 8.959], [3.879, 1.94, 10.337], [3.879, 3.879, 0.689], [5.819, 3.879, 2.067], [5.819, 5.819, 3.446], [3.879, 5.819, 4.824], [3.879, 3.879, 6.202], [5.819, 3.879, 7.581], [5.819, 5.819, 8.959], [3.879, 5.819, 10.337]]}, "structure_after_relaxing": {"cell_A": [[7.758, 0.0, 0.0], [0.0, 7.758, 0.0], [0.0, 0.0, 11.015]], "symbols": ["Si", "Si", "Si", "Si", "Si", "Si", "Si", "Si", "Si", "Si", "Si", "Si", "Si", "Si", "Si", "Si", "Si", "Si", "Si", "Si", "Si", "Sn", "Si", "Si", "Si", "Si", "Si", "Si", "Si", "Si", "Si", "Sn"], "positions_A": [[0.001, 0.003, 0.687], [1.922, 0.02, 2.091], [1.92, 1.959, 3.442], [0.017, 1.956, 4.79], [0.11, 0.015, 6.069], [1.916, 0.022, 7.536], [1.934, 1.945, 8.95], [0.018, 1.959, 10.356], [0.024, 3.877, 0.714], [1.923, 3.862, 2.095], [1.939, 5.801, 3.417], [0.017, 5.798, 4.789], [0.002, 3.855, 6.17], [1.92, 3.862, 7.544], [1.826, 5.821, 8.843], [0.029, 5.799, 10.35], [3.88, 0.116, 0.786], [5.838, 0.02, 2.092], [5.837, 1.94, 3.468], [3.859, 1.957, 4.793], [3.763, -0.001, 6.098], [5.833, 0.02, 7.55], [5.817, 2.053, 9.057], [3.857, 1.963, 10.364], [3.864, 3.77, 0.816], [5.84, 3.862, 2.096], [5.817, 5.82, 3.442], [3.86, 5.8, 4.792], [3.877, 3.878, 6.198], [5.839, 3.85, 7.55], [5.942, 5.695, 8.95], [3.859, 5.805, 10.35]]}}, "superlattice_before_relaxing": {"cell_A": [[7.758, 0.0, 0.0], [0.0, 7.758, 0.0], [0.0, 0.0, 32.85]], "symbols": ["Si", "Si", "Si", "Si", "Si", "Si", "Si", "Si", "Si", "Si", "Si", "Ge", "Si", "Si", "Si", "Ge", "Ge", "Si", "Si", "Si", "Si", "Si", "Si", "Si", "Si", "Ge", "Si", "Si", "Si", "Si", "Si", "Ge", "Si", "Si", "Si", "Si", "Si", "Si", "Si", "Ge", "Ge", "Si", "Si", "Si", "Si", "Ge", "Si", "Si", "Si", "Si", "Si", "Si", "Si", "Si", "Si", "Si", "Si", "Si", "Si", "Si", "Si", "Si", "Si", "Si", "Si", "Si", "Si", "Si", "Si", "Sn", "Si", "Si", "Si", "Si", "Si", "Si", "Si", "Si", "Si", "Sn", "Si", "Si", "Si", "Si", "Si", "Si", "Si", "Si", "Si", "Si", "Si", "Si", "Si", "Si", "Si", "Si"], "positions_A": [[0.001, 0.024, 0.701], [1.919, 0.009, 2.066], [1.937, 1.942, 3.417], [0.003, 1.939, 4.774], [0.003, 0.027, 6.143], [1.943, 0.011, 7.478], [1.94, 1.94, 8.84], [0.004, 1.937, 10.201], [0.023, 3.856, 0.68], [1.942, 3.868, 2.045], [1.959, 5.816, 3.386], [0.003, 5.819, 4.773], [7.758, 3.852, 6.137], [1.939, 3.869, 7.472], [1.935, 5.819, 8.793], [0.004, 5.822, 10.199], [3.879, 0.029, 0.696], [5.84, 0.01, 2.067], [5.822, 1.919, 3.437], [3.876, 1.936, 4.767], [3.876, 0.004, 6.122], [5.815, 0.011, 7.479], [5.819, 1.944, 8.845], [3.876, 1.96, 10.18], [3.855, 3.851, 0.674], [5.816, 3.869, 2.045], [5.799, 5.839, 3.407], [3.876, 5.823, 4.765], [3.879, 3.875, 6.116], [5.819, 3.869, 7.473], [5.823, 5.816, 8.799], [3.876, 5.797, 10.176], [0.001, 0.024, 11.585], [1.919, 0.009, 12.95], [1.937, 1.942, 14.301], [0.003, 1.939, 15.658], [0.023, 3.856, 11.564], [1.942, 3.868, 12.929], [1.959, 5.816, 14.271], [0.003, 5.819, 15.657], [3.879, 0.029, 11.581], [5.84, 0.01, 12.951], [5.822, 1.919, 14.322], [3.876, 1.936, 15.652], [3.855, 3.851, 11.558], [5.816, 3.869, 12.93], [5.799, 5.839, 14.291], [3.876, 5.823, 15.649], [0.001, 0.003, 17.014], [1.922, 0.02, 18.418], [1.92, 1.959, 19.769], [0.017, 1.956, 21.117], [0.11, 0.015, 22.395], [1.916, 0.022, 23.863], [1.934, 1.945, 25.277], [0.018, 1.959, 26.683], [0.024, 3.877, 17.041], [1.923, 3.862, 18.421], [1.939, 5.801, 19.743], [0.017, 5.798, 21.116], [0.002, 3.855, 22.497], [1.92, 3.862, 23.871], [1.826, 5.821, 25.169], [0.029, 5.799, 26.676], [3.88, 0.116, 17.113], [5.838, 0.02, 18.419], [5.837, 1.94, 19.794], [3.859, 1.957, 21.12], [3.763, 7.757, 22.425], [5.833, 0.02, 23.877], [5.817, 2.053, 25.384], [3.857, 1.963, 26.69], [3.864, 3.77, 17.143], [5.84, 3.862, 18.422], [5.817, 5.82, 19.769], [3.86, 5.8, 21.119], [3.877, 3.878, 22.524], [5.839, 3.85, 23.877], [5.942, 5.695, 25.277], [3.859, 5.805, 26.676], [0.001, 0.003, 28.029], [1.922, 0.02, 29.433], [1.92, 1.959, 30.784], [0.017, 1.956, 32.132], [0.024, 3.877, 28.056], [1.923, 3.862, 29.437], [1.939, 5.801, 30.759], [0.017, 5.798, 32.131], [3.88, 0.116, 28.128], [5.838, 0.02, 29.434], [5.837, 1.94, 30.81], [3.859, 1.957, 32.135], [3.864, 3.77, 28.158], [5.84, 3.862, 29.438], [5.817, 5.82, 30.784], [3.86, 5.8, 32.134]]}, "superlattice_after_relaxing": {"cell_A": [[7.758, 0.0, 0.0], [0.0, 7.758, 0.0], [0.0, 0.0, 32.85]], "symbols": ["Si", "Si", "Si", "Si", "Si", "Si", "Si", "Si", "Si", "Si", "Si", "Ge", "Si", "Si", "Si", "Ge", "Ge", "Si", "Si", "Si", "Si", "Si", "Si", "Si", "Si", "Ge", "Si", "Si", "Si", "Si", "Si", "Ge", "Si", "Si", "Si", "Si", "Si", "Si", "Si", "Ge", "Ge", "Si", "Si", "Si", "Si", "Ge", "Si", "Si", "Si", "Si", "Si", "Si", "Si", "Si", "Si", "Si", "Si", "Si", "Si", "Si", "Si", "Si", "Si", "Si", "Si", "Si", "Si", "Si", "Si", "Sn", "Si", "Si", "Si", "Si", "Si", "Si", "Si", "Si", "Si", "Sn", "Si", "Si", "Si", "Si", "Si", "Si", "Si", "Si", "Si", "Si", "Si", "Si", "Si", "Si", "Si", "Si"], "positions_A": [[-0.004, -0.014, 0.696], [1.927, -0.002, 2.048], [1.94, 1.944, 3.388], [0.005, 1.941, 4.754], [0.004, 0.032, 6.136], [1.942, 0.014, 7.478], [1.939, 1.941, 8.847], [0.005, 1.938, 10.213], [0.025, 3.894, 0.661], [1.95, 3.883, 2.021], [1.968, 5.816, 3.384], [0.005, 5.818, 4.766], [7.759, 3.849, 6.131], [1.939, 3.867, 7.473], [1.935, 5.819, 8.796], [0.005, 5.821, 10.21], [3.885, 0.004, 0.66], [5.833, -0.002, 2.058], [5.82, 1.923, 3.413], [3.876, 1.938, 4.752], [3.876, 0.01, 6.12], [5.817, 0.014, 7.479], [5.82, 1.944, 8.854], [3.875, 1.961, 10.191], [3.856, 3.877, 0.627], [5.81, 3.883, 2.024], [5.792, 5.837, 3.409], [3.875, 5.822, 4.773], [3.879, 3.871, 6.116], [5.821, 3.867, 7.474], [5.824, 5.816, 8.803], [3.875, 5.797, 10.187], [0.003, 0.026, 11.599], [1.916, 0.012, 12.975], [1.934, 1.941, 14.339], [-0.001, 1.935, 15.705], [0.024, 3.854, 11.582], [1.941, 3.865, 12.954], [1.956, 5.816, 14.295], [-0.001, 5.821, 15.688], [3.877, 0.031, 11.598], [5.842, 0.013, 12.966], [5.824, 1.912, 14.352], [3.88, 1.929, 15.688], [3.854, 3.85, 11.577], [5.817, 3.865, 12.954], [5.802, 5.844, 14.308], [3.88, 5.828, 15.664], [0.004, 0.019, 17.081], [1.95, -0.005, 18.42], [1.96, 1.972, 19.721], [0.021, 1.962, 21.053], [0.111, 0.029, 22.368], [1.91, 0.026, 23.855], [1.934, 1.945, 25.275], [0.021, 1.962, 26.683], [-0.013, 3.858, 17.061], [1.952, 3.881, 18.354], [1.941, 5.783, 19.74], [0.02, 5.792, 21.114], [0.002, 3.842, 22.479], [1.915, 3.857, 23.866], [1.823, 5.821, 25.161], [0.033, 5.796, 26.675], [3.874, -0.009, 17.046], [5.807, -0.004, 18.416], [5.797, 1.94, 19.765], [3.856, 1.961, 21.127], [3.759, 7.756, 22.423], [5.837, 0.024, 23.87], [5.816, 2.056, 25.388], [3.853, 1.97, 26.697], [3.892, 3.886, 17.015], [5.805, 3.881, 18.412], [5.814, 5.816, 19.782], [3.855, 5.793, 21.124], [3.876, 3.877, 22.531], [5.843, 3.846, 23.873], [5.945, 5.692, 25.275], [3.855, 5.8, 26.681], [0.001, 0.003, 28.022], [1.917, 0.024, 29.427], [1.902, 1.925, 30.827], [0.0, 1.931, 32.209], [0.036, 3.877, 28.062], [1.91, 3.858, 29.49], [1.934, 5.835, 30.782], [0.001, 5.83, 32.149], [3.882, 0.121, 28.13], [5.845, 0.024, 29.433], [5.859, 1.944, 30.813], [3.881, 1.955, 32.116], [3.85, 3.767, 28.184], [5.852, 3.859, 29.432], [5.826, 5.818, 30.769], [3.88, 5.805, 32.118]]}, "run_times": ["r²SCAN+rVV10 relaxation of a strained layer in VASP, 2 runs (32 atoms): 1,002 to 1,816 s each on 16 vCPUs (AMD EPYC).", "r²SCAN and HSE06 levels of a strained layer in VASP, 2 runs (32 atoms): 395 to 864 s each on 16 vCPUs (AMD EPYC).", "r²SCAN levels of a strained layer, without and with spin–orbit coupling, in VASP, 2 runs (32 atoms): 269 to 299 s each on 16 vCPUs (AMD EPYC).", "r²SCAN relaxation of the superlattice in VASP (96 atoms): 711 s on 60 vCPUs (AMD EPYC)."]}